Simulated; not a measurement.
{"molecule": "TiCl4(PH3)", "what": "The cross section and rate for the ionisation of tetrachloro(phosphine)titanium by electrons, with its polarisability, in the gas", "formula": "H3Cl4PTi", "ligands": {"PH3": "phosphine"}, "about": "Each species is calculated as one molecule in vacuum, in its lowest form found. Molecules are chosen to fill series, and some have never been made.", "series": ["The ions of MCl4(PH3), in the gas", "The ions of TiCl4L (L neutral), in the gas"], "method": {"structure": "The lowest form found of the neutral, a singlet, from starts that the learned potential OrbMol-v2 proposed. It was relaxed in ωB97X-D3(BJ), in PySCF.", "cross_section": "The binary-encounter-Bethe (BEB) model of Kim and Rudd (Phys. Rev. A 50, 3954), a formula with no fitted constant, on the binding and kinetic energies of Hartree–Fock orbitals from PySCF 2.15.1. Those are in def2-TZVP. The level with the largest share (94%) of the orbital that ωB97X-D3(BJ)'s ion lacks is moved to ωB97M-V's vertical ionisation energy, as is any that lies above that, and the others keep Hartree–Fock's energies, which are often too deep. The rates depend strongly on those levels, so they're rougher than the peak. It's the total over all the ions that a collision gives, but leaves out excitation followed by autoionisation. Orbitals of like energies are listed together. Atoms beyond Ne have that basis uncontracted, and SBKJC core potentials, after Huo and Kim (Chem. Phys. Lett. 319, 576). Ionisation from those cores is left out.", "on_G₀W₀'s_levels": "The same sum, on ωB97X-D3(BJ)'s orbitals in that basis, with their binding energies from PySCF's G₀W₀ (density-fitted, by analytic continuation), and with no level moved. Each estimates a band of the photoelectron spectrum, without spin–orbit coupling, though beyond about 20 eV a real band often breaks up into satellites. Levels that DFT puts deeper than 40 eV only keep DFT's energies, and are marked so. A level's make-up is Löwdin's, in the free atoms' orbitals.", "dipole_and_polarisability": "ωB97M-V without its VV10 term, in PySCF, with all electrons in x2c-TZVPPall and diffuse functions. The polarisability is the electronic part alone, from the dipole in small static fields."}, "checks_against_measurements": ["On 1 measured peak cross section of a transition metal's compound, BEB on Hartree–Fock's levels is off by 0.30 Å² (2.0%), but that is too few to judge. BEB on G₀W₀'s levels is off by 9.7%.", "The rates, and the cross sections away from the peak, aren't checked.", "On 23 measured first photoelectron bands of transition metals' compounds (mostly closed shells), G₀W₀ is off by a mean of 0.25 eV (2.6%) and at most 0.7 eV, which passes the limit of 5% that was set beforehand. Their deeper levels aren't checked.", "On 16 measured polarisabilities (of hydrides, halides, three metallocenes and OsO4), ωB97M-V is off by a mean of 0.31 Å³ (3.6%), which passes the limit of 6% that was set beforehand, as do its trends. It had no case like this one, so this counts as unchecked."], "vertical_ionisation_energy_eV": {"ωB97M-V": 10.17, "PBE0-D3(BJ)": 9.87, "r²SCAN-D4": 9.66, "B2GP-PLYP-D3(BJ)": 10.02, "CCSD(T)": 10.2}, "Hartree–Fock_orbitals_[binding_eV,kinetic_eV,electrons]": [[11.1, 23.8, 2, "moved to the ionisation energy"], [12.1, 24.7, 4], [12.6, 23.7, 2], [13.5, 22.8, 4], [13.8, 23.4, 4], [14.2, 25.3, 2], [14.5, 31.5, 6], [15.4, 20.4, 2], [16.2, 16.7, 4], [25.0, 10.5, 2], [29.3, 16.4, 6], [29.9, 14.4, 2], [54.8, 66.7, 6], [85.3, 37.8, 2]], "BEB_cross_section_Å²": {"12 eV": 0.279, "15 eV": 2.02, "20 eV": 6.91, "30 eV": 13.3, "50 eV": 18.4, "70 eV": 19.3, "100 eV": 18.6, "200 eV": 14.4, "500 eV": 8.33, "1000 eV": 5.01}, "its_peak": {"eV": 71, "Å²": 19.3}, "BEB_rate_coefficient_for_Maxwellian_electrons_m³_per_s": {"kT = 2 eV": {"value": 3e-16, "with_the_methods'_highest_and_lowest_ionisation_energies": [3e-16, 3.5e-16]}, "kT = 3 eV": {"value": 3e-15, "with_the_methods'_highest_and_lowest_ionisation_energies": [3e-15, 3.3e-15]}, "kT = 5 eV": {"value": 2.3e-14, "with_the_methods'_highest_and_lowest_ionisation_energies": [2.3e-14, 2.4e-14]}, "kT = 10 eV": {"value": 1.3e-13, "with_the_methods'_highest_and_lowest_ionisation_energies": [1.3e-13, 1.3e-13]}}, "on_G₀W₀'s_levels": {"G₀W₀_levels_[binding_eV,kinetic_eV,electrons,make-up]": [[10.4, 24.2, 2, "58% Cl 3p, 29% P 3p"], [11.2, 25.1, 4, "98% Cl 3p"], [11.6, 24.1, 2, "100% Cl 3p"], [12.4, 23.4, 4, "92% Cl 3p"], [12.8, 25.8, 6, "82% Cl 3p"], [13.1, 35.0, 6, "73% Cl 3p, 20% Ti 3d"], [14.0, 20.2, 2, "58% Cl 3p, 24% P 3p"], [15.2, 16.8, 4, "45% H 1s, 45% P 3p"], [22.2, 10.6, 2, "57% P 3s, 36% H 1s"], [24.6, 16.6, 6, "93% Cl 3s"], [25.0, 14.5, 2, "82% Cl 3s"], [46.9, 65.5, 6, "98% Ti 3p", "DFT's"], [72.3, 37.2, 2, "98% Ti 3s", "DFT's"]], "BEB_cross_section_Å²": {"12 eV": 0.469, "15 eV": 3.4, "20 eV": 9.04, "30 eV": 16.2, "50 eV": 21.5, "70 eV": 22.2, "100 eV": 21.2, "200 eV": 16.3, "500 eV": 9.32, "1000 eV": 5.59}, "its_peak": {"eV": 68, "Å²": 22.2}, "BEB_rate_coefficient_for_Maxwellian_electrons_m³_per_s": {"kT = 2 eV": 4.6e-16, "kT = 3 eV": 4.4e-15, "kT = 5 eV": 3.1e-14, "kT = 10 eV": 1.6e-13}, "agreement": "Its first level, at 10.35 eV, is 2% above ωB97M-V's vertical ionisation energy. Its peak is 15% above that on Hartree–Fock's levels, and its rate at kT = 3 eV is 43% above theirs."}, "in_ωB97M-V": {"dipole_moment_D": 4.22, "mean_polarisability_Å³": 18.8}, "atoms_in_ωB97X-D3(BJ)_Å": "Ti 0.000 0.000 0.000; Cl -0.368 2.151 0.182; Cl -1.539 -0.497 -1.495; Cl -0.376 -0.600 2.085; Cl 2.095 0.053 -0.677; P 0.435 -2.578 -0.218; H -0.621 -3.446 0.105; H 1.461 -3.139 0.560; H 0.785 -3.077 -1.483", "run_times": ["ωB97X-D3(BJ) relaxations of a neutral species, with its vibrations, and its single points in four functionals and with spin–orbit coupling, and its ions at that structure, its Hartree–Fock orbitals and its dipole in small fields, in PySCF (9 atoms): 1,034 s on 8 vCPUs (AMD EPYC).", "ωB97X-D3(BJ) single points of a neutral and its cation, with the neutral's Hartree–Fock orbitals and G0W0 levels, in PySCF (9 atoms): 170 s on 4 vCPUs (AMD EPYC)."]}